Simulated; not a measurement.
{"material": "amorphous SiO₂/largely crystalline HfO₂ with an oxide layer of 75% Be and 25% Ga", "family": "dipole layers between amorphous silica and largely crystalline hafnia", "design": {"dopant": "Ga", "codopant": "Be", "share": 75}, "added_cations_1e14_per_cm2": {"Be": 5.44, "Ga": 1.81}, "method": "Learned potentials made this structure. NEP89 quenched the two films, and PET-MAD relaxed them, and then, with every mass set to 25 u, melted the middle of the stack at 5000 K, held it at 3200 K for 4.5 ps, cooled it to 1400 K in 9 ps and then to 100 K, and relaxed it. r²SCAN at 500 eV (PAW, Γ point, dipole correction) then relaxed it for up to 12 steps, towards 0.12 eV/Å. Atoms tagged 0 stayed where the potentials put them, and those tagged 2 moved as one body. The undoped stacks' and crystalline oxides' values were calculated beforehand in the DFT code, with the same PAW files. A threshold shift is the vacuum step of a blank, which is the same stack with a layer of HfO₂, less this stack's.", "check_against_measurements": "This method missed its check: for six elements, differences between mean shifts were 0.32 V off, where 0.25 was allowed and predicting no change gives 0.44. That supports a large change's direction, and not its size. The other quantities are unchecked. No measured shift was compared for Be. No measured shift was compared for Ga.", "limits": "There is no silicon channel, gate metal or fixed charge, and the layer was put at the interface by hand. The potentials have no explicit long-range electrostatics. PET-MAD's energies favour large dipoles more than r²SCAN's do, so it probably exaggerates differences between layers. The slab's free faces can set its gap. The melt's height is fixed by an assumed volume for each oxide, which the added thickness mostly repeats.", "note": "This is one small glass. Its step scatters from glass to glass by 0.6 to 1.2 V, depending on the layer, so only the mean of many is a prediction. A state's shares are as the DFT code divides it among the atoms, and another division would give other shares.", "zero_of_the_shifts": "The blank only adds HfO₂ to HfO₂, which should shift nothing, yet its vacuum step lies 0.26 ± 0.05 V from that of the stack with no layer, for an unknown cause. So the zero of these shifts is unsure by about that much, and those from the blank were mostly more negative than the measured ones.", "threshold_shift_of_all_cells_V": {"mean": 0.144, "standard_error": 0.078, "cells": 127, "mean_from_the_stack_with_no_layer": 0.412}, "r2SCAN": {"vacuum_step_hafnia_less_silica_eV": -1.099, "slab_gap_eV": 4.113, "highest_filled_state_shares": {"O": 0.94, "Si": 0.0, "Hf": 0.02, "Be": 0.02, "Ga": 0.01}, "lowest_empty_state_shares": {"O": 0.46, "Si": 0.0, "Hf": 0.54, "Be": 0.0, "Ga": 0.0}, "threshold_shift_V": -0.426, "largest_force_left_eV_per_angstrom": 0.044, "dopants": {"Be": {"effective_coordination_number": 3.18, "oxygen_bond_angstrom": 1.587, "share_of_its_oxygens_on_Si": 0.6, "share_of_its_oxygens_on_Hf": 0.53}, "Ga": {"effective_coordination_number": 4.18, "oxygen_bond_angstrom": 1.883, "share_of_its_oxygens_on_Si": 0.33, "share_of_its_oxygens_on_Hf": 0.67}}, "Si_O_Si_bridges": 40, "oxygens_on_one_Si": 16, "O_O_bonds": 0}, "structure_from_the_learned_potentials": {"cell_angstrom": [10.5, 10.5, 28.0], "elements": "O Si Si O O O Si O O O O Si O Si Si O Si Si O O O Si Si O O O O O O O O O Si O O O Si Si O O O Si O O O O Si O Si O Si O O O O Si O O Si Si O O Si Si O O Si O Si O O O Hf O O Hf O O Hf O O O Hf Hf Hf O O Hf O O Hf O O Hf O O O Hf O O O O O O Hf Hf O O O O O O O O O O O Hf Hf O O O O O O Hf Hf O O Hf O O Hf Hf Hf O O O O Hf O Hf Hf Hf O O O Be Be O Be Ga Ga O O O Be O Be O Be", "tags": "11011110011110101111101110110111100101000000001100000110011111001001000012212211222112212211122211111112211121121222122111212212221122222111122111111111111111111", "positions_angstrom": [[1.471, 2.548, 9.873], [1.575, 7.958, 9.578], [0.545, 3.571, 9.009], [9.69, 4.015, 16.737], [10.418, 4.567, 10.119], [1.948, 8.552, 13.928], [4.417, 0.496, 12.073], [4.433, 6.752, 5.422], [5.133, 9.379, 5.918], [7.345, 9.668, 9.812], [4.849, 5.527, 9.638], [9.971, 6.028, 10.597], [9.993, 9.84, 12.932], [8.955, 9.348, 7.058], [7.472, 6.656, 13.741], [5.259, 4.156, 5.478], [10.283, 5.512, 13.707], [8.843, 7.297, 18.417], [3.208, 0.198, 15.37], [5.157, 0.506, 10.633], [4.664, 4.829, 12.246], [8.358, 6.497, 8.312], [2.644, 8.415, 12.423], [7.058, 0.048, 15.138], [3.242, 1.607, 11.852], [4.256, 7.725, 7.859], [8.527, 6.325, 9.931], [2.202, 4.08, 11.901], [6.817, 6.023, 8.236], [3.87, 9.485, 12.39], [6.526, 9.56, 17.532], [6.401, 6.223, 14.868], [6.219, 0.344, 9.477], [9.848, 2.943, 8.035], [9.446, 10.3, 8.272], [7.092, 5.942, 12.335], [4.066, 5.213, 5.856], [1.923, 2.548, 11.494], [5.896, 3.523, 7.888], [5.955, 1.586, 5.963], [10.474, 4.151, 5.745], [6.244, 3.152, 6.342], [1.408, 8.662, 8.095], [2.59, 8.597, 5.855], [10.284, 9.016, 6.133], [8.441, 7.936, 7.632], [6.25, 4.623, 11.863], [9.437, 0.694, 10.8], [6.064, 0.06, 6.576], [7.864, 3.404, 6.156], [1.165, 8.214, 6.562], [2.559, 4.74, 5.408], [1.379, 4.453, 7.911], [7.429, 1.462, 9.259], [0.714, 1.757, 12.263], [1.242, 4.994, 6.36], [0.971, 6.608, 6.391], [2.588, 6.688, 9.522], [9.885, 0.835, 12.356], [8.56, 0.286, 9.545], [7.726, 8.298, 13.679], [6.725, 4.178, 10.377], [9.262, 3.897, 6.82], [3.867, 6.323, 8.649], [1.953, 8.749, 10.955], [5.434, 0.229, 8.076], [4.122, 8.143, 6.261], [0.175, 7.279, 9.882], [6.134, 4.733, 8.949], [9.126, 5.378, 7.462], [7.634, 10.082, 6.419], [3.843, 5.244, 7.455], [5.0, 10.198, 16.234], [5.494, 7.64, 20.775], [5.492, 10.363, 20.582], [9.728, 2.6, 15.172], [8.993, 7.639, 20.774], [7.245, 5.153, 22.536], [0.366, 5.958, 16.867], [0.285, 2.312, 19.028], [8.996, 10.363, 20.582], [0.243, 2.713, 22.586], [8.993, 3.86, 22.163], [8.892, 2.718, 18.483], [8.394, 10.071, 16.777], [3.742, 5.154, 22.536], [8.991, 2.389, 20.774], [2.167, 8.75, 18.487], [3.742, 7.962, 22.588], [7.243, 2.712, 22.592], [2.193, 3.027, 18.602], [3.761, 1.708, 18.998], [1.839, 4.912, 17.565], [8.995, 9.11, 22.165], [0.244, 7.962, 22.588], [0.244, 10.404, 22.539], [5.39, 7.042, 17.032], [3.824, 5.672, 17.259], [7.313, 7.089, 19.007], [5.542, 0.752, 13.238], [7.368, 4.034, 18.144], [3.723, 7.033, 18.937], [8.726, 6.441, 16.986], [0.242, 5.154, 22.536], [1.994, 3.86, 22.163], [7.358, 4.831, 16.293], [5.406, 4.407, 16.697], [2.155, 2.454, 16.779], [7.243, 10.402, 22.539], [3.971, 9.386, 17.865], [5.121, 1.69, 16.631], [8.995, 5.113, 20.579], [9.096, 8.852, 18.144], [1.994, 10.362, 20.582], [5.494, 5.114, 20.58], [5.494, 2.389, 20.776], [5.33, 8.667, 14.914], [5.494, 3.86, 22.163], [7.243, 6.525, 21.063], [7.206, 1.652, 18.949], [9.646, 9.219, 15.418], [3.603, 6.464, 15.316], [1.994, 2.388, 20.774], [8.815, 5.945, 14.346], [3.744, 2.713, 22.589], [3.743, 1.273, 21.065], [5.471, 2.833, 18.299], [7.244, 7.962, 22.59], [1.992, 5.114, 20.58], [1.994, 9.11, 22.164], [1.674, 7.516, 17.041], [10.337, 6.662, 18.838], [0.242, 6.524, 21.062], [5.494, 9.11, 22.165], [0.242, 1.274, 21.064], [1.993, 7.64, 20.772], [3.743, 10.404, 22.54], [1.254, 10.053, 17.409], [0.883, 6.19, 14.731], [1.242, 9.939, 15.42], [10.185, 6.125, 12.204], [7.242, 1.274, 21.065], [3.743, 6.525, 21.062], [5.533, 8.158, 18.627], [8.782, 1.625, 13.347], [10.395, 3.942, 13.894], [6.316, 3.334, 12.893], [5.096, 7.141, 15.385], [9.171, 9.104, 13.944], [3.957, 4.159, 18.662], [2.413, 6.874, 14.341], [6.967, 1.811, 13.89], [3.422, 2.075, 15.601], [9.05, 1.418, 16.93], [7.647, 3.105, 15.198], [2.856, 6.772, 12.628], [6.585, 9.275, 14.294], [0.538, 1.15, 14.949], [3.153, 5.254, 12.116], [3.866, 3.17, 14.327], [4.763, 3.633, 13.307]]}, "structure_after_r2SCAN": {"cell_angstrom": [10.5, 10.5, 28.0], "elements": "O Si Si O O O Si O O O O Si O Si Si O Si Si O O O Si Si O O O O O O O O O Si O O O Si Si O O O Si O O O O Si O Si O Si O O O O Si O O Si Si O O Si Si O O Si O Si O O O Hf O O Hf O O Hf O O O Hf Hf Hf O O Hf O O Hf O O Hf O O O Hf O O O O O O Hf Hf O O O O O O O O O O O Hf Hf O O O O O O Hf Hf O O Hf O O Hf Hf Hf O O O O Hf O Hf Hf Hf O O O Be Be O Be Ga Ga O O O Be O Be O Be", "tags": "11011110011110101111101110110111100101000000001100000110011111001001000012212211222112212211122211111112211121121222122111212212221122222111122111111111111111111", "positions_angstrom": [[1.515, 2.572, 9.82], [1.565, 7.952, 9.543], [0.545, 3.571, 9.009], [9.657, 4.201, 16.564], [10.354, 4.519, 10.121], [1.94, 8.679, 13.789], [4.401, 0.656, 12.009], [4.433, 6.752, 5.422], [5.133, 9.379, 5.918], [7.373, 9.84, 9.886], [4.854, 5.529, 9.627], [9.968, 6.018, 10.519], [9.934, 9.975, 12.713], [8.955, 9.348, 7.058], [7.502, 6.751, 13.564], [5.259, 4.156, 5.478], [10.309, 5.608, 13.568], [8.816, 7.461, 18.192], [3.13, 0.33, 15.148], [5.241, 0.769, 10.628], [4.663, 4.983, 12.187], [8.358, 6.497, 8.312], [2.626, 8.549, 12.294], [7.11, 0.147, 14.89], [3.24, 1.756, 11.788], [4.256, 7.725, 7.859], [8.512, 6.35, 9.926], [2.205, 4.236, 11.74], [6.817, 6.023, 8.236], [3.845, 9.625, 12.188], [6.476, 9.719, 17.25], [6.403, 6.341, 14.664], [6.244, 0.474, 9.445], [9.848, 2.943, 8.035], [9.446, 10.3, 8.272], [7.119, 6.019, 12.179], [4.066, 5.213, 5.856], [1.935, 2.682, 11.432], [5.896, 3.523, 7.888], [5.955, 1.586, 5.963], [10.474, 4.151, 5.745], [6.244, 3.152, 6.342], [1.408, 8.662, 8.095], [2.59, 8.597, 5.855], [10.284, 9.016, 6.133], [8.441, 7.936, 7.632], [6.233, 4.702, 11.809], [9.454, 0.992, 10.674], [6.064, 0.06, 6.576], [7.864, 3.404, 6.156], [1.165, 8.214, 6.562], [2.559, 4.74, 5.408], [1.379, 4.453, 7.911], [7.444, 1.553, 9.068], [0.732, 1.907, 12.212], [1.242, 4.994, 6.36], [0.971, 6.608, 6.391], [2.635, 6.726, 9.566], [9.888, 1.007, 12.242], [8.579, 0.426, 9.484], [7.765, 8.38, 13.487], [6.721, 4.157, 10.36], [9.262, 3.897, 6.82], [3.867, 6.323, 8.649], [1.838, 8.829, 10.876], [5.434, 0.229, 8.076], [4.122, 8.143, 6.261], [0.198, 7.175, 9.7], [6.134, 4.733, 8.949], [9.126, 5.378, 7.462], [7.634, 10.082, 6.419], [3.843, 5.244, 7.455], [4.962, 10.353, 15.905], [5.443, 7.76, 20.472], [5.441, 10.484, 20.278], [9.78, 2.71, 15.029], [8.942, 7.76, 20.47], [7.194, 5.274, 22.233], [0.351, 6.158, 16.633], [0.244, 2.509, 18.773], [8.945, 10.483, 20.279], [0.192, 2.833, 22.283], [8.942, 3.981, 21.86], [8.853, 2.901, 18.25], [8.364, 10.231, 16.586], [3.691, 5.274, 22.233], [8.94, 2.509, 20.47], [2.139, 8.951, 18.254], [3.691, 8.082, 22.285], [7.192, 2.832, 22.288], [2.145, 3.206, 18.33], [3.696, 1.847, 18.686], [1.849, 5.152, 17.312], [8.944, 9.23, 21.862], [0.193, 8.082, 22.284], [0.193, 10.525, 22.235], [5.426, 7.153, 16.788], [3.873, 5.779, 16.998], [7.273, 7.251, 18.734], [5.42, 0.923, 13.259], [7.323, 4.213, 17.948], [3.674, 7.187, 18.634], [8.707, 6.63, 16.753], [0.191, 5.275, 22.233], [1.943, 3.98, 21.86], [7.395, 4.983, 16.096], [5.42, 4.513, 16.436], [2.009, 2.666, 16.499], [7.192, 10.523, 22.235], [3.933, 9.51, 17.527], [5.071, 1.835, 16.322], [8.944, 5.234, 20.276], [9.076, 9.016, 17.937], [1.943, 10.483, 20.278], [5.443, 5.234, 20.277], [5.443, 2.509, 20.472], [5.35, 8.777, 14.653], [5.443, 3.981, 21.86], [7.192, 6.645, 20.759], [7.156, 1.782, 18.646], [9.607, 9.334, 15.237], [3.595, 6.651, 15.126], [1.943, 2.508, 20.47], [8.821, 6.007, 14.193], [3.692, 2.833, 22.286], [3.692, 1.394, 20.761], [5.44, 2.964, 18.005], [7.193, 8.082, 22.287], [1.941, 5.234, 20.277], [1.942, 9.23, 21.861], [1.482, 7.869, 16.719], [10.313, 6.813, 18.596], [0.191, 6.644, 20.759], [5.443, 9.23, 21.862], [0.191, 1.394, 20.76], [1.942, 7.76, 20.468], [3.692, 10.524, 22.236], [1.25, 10.336, 17.296], [0.898, 6.331, 14.548], [1.195, 9.995, 15.328], [10.224, 6.244, 12.092], [7.191, 1.394, 20.761], [3.692, 6.645, 20.759], [5.493, 8.321, 18.34], [8.782, 1.793, 13.22], [10.453, 4.05, 13.75], [6.259, 3.459, 12.889], [5.112, 7.275, 15.158], [9.176, 9.223, 13.755], [3.933, 4.285, 18.4], [2.402, 7.03, 14.166], [6.966, 1.927, 13.815], [3.306, 2.202, 15.368], [9.065, 1.556, 16.741], [7.688, 3.216, 15.083], [2.865, 6.915, 12.487], [6.643, 9.347, 14.095], [0.482, 1.181, 14.776], [3.158, 5.403, 11.983], [3.668, 3.42, 14.178], [4.715, 3.811, 13.272]]}, "run_times": ["melt and quench of 2 cells with the learned potential PET-MAD, 64 runs (161 atoms): 1,880 to 5,848 s each on 4 vCPUs (AMD EPYC, Intel Xeon).", "r²SCAN relaxation, 127 runs (161 atoms): 128 to 845 s each on 16 vCPUs (AMD EPYC, Intel Xeon).", "HSE06 single point, 4 runs (161 atoms): 317 to 617 s each on 16 vCPUs (AMD EPYC)."]}